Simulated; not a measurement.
{"material": "amorphous SiO₂/largely crystalline HfO₂ with an oxide layer of 75% Nd and 25% In", "family": "dipole layers between amorphous silica and largely crystalline hafnia", "design": {"dopant": "In", "codopant": "Nd", "share": 75}, "added_cations_1e14_per_cm2": {"In": 1.81, "Nd": 5.44}, "method": "Learned potentials made this structure. NEP89 quenched the two films, and PET-MAD relaxed them, and then, with every mass set to 25 u, melted the middle of the stack at 5000 K, held it at 3200 K for 4.5 ps, cooled it to 1400 K in 9 ps and then to 100 K, and relaxed it. r²SCAN in our DFT code at 500 eV (PAW, Γ point, dipole correction) then relaxed it for up to 12 steps, towards 0.12 eV/Å. Atoms tagged 0 stayed where the potentials put them, and those tagged 2 moved as one body. The undoped stacks' and crystalline oxides' values were calculated beforehand in our DFT code, with the same PAW files. A threshold shift is the vacuum step of a blank, which is the same stack with a layer of HfO₂, less this stack's. The learned potential is poor for open 4f shells, so it melted La in place of Nd, and only the DFT relaxation tells the two apart. There Nd is trivalent, with its 4f electrons held in the core, so their levels are left out of the gap.", "check_against_measurements": "This method missed its check: for six elements, differences between mean shifts were 0.32 V off, where 0.25 was allowed and predicting no change gives 0.44. That supports a large change's direction, and not its size. The other quantities are unchecked. No measured shift was compared for In. No measured shift was compared for Nd.", "limits": "There is no silicon channel, gate metal or fixed charge, and the layer was put at the interface by hand. The potentials have no explicit long-range electrostatics. PET-MAD's energies favour large dipoles more than r²SCAN's do, so it probably exaggerates differences between layers. The slab's free faces can set its gap. The melt's height is fixed by an assumed volume for each oxide, which the added thickness mostly repeats.", "note": "This is one small glass. Its step scatters from glass to glass by 0.6 to 1.2 V, depending on the layer, so only the mean of many is a prediction. A state's shares are as our DFT code divides it among the atoms, and another division would give other shares.", "caution": "Some of these results are doubtful; see the notes after them.", "zero_of_the_shifts": "The blank only adds HfO₂ to HfO₂, which should shift nothing, yet its vacuum step lies 0.26 ± 0.05 V from that of the stack with no layer, for an unknown cause. So the zero of these shifts is unsure by about that much, and those from the blank were mostly more negative than the measured ones.", "threshold_shift_of_all_cells_V": {"mean": -0.506, "standard_error": 0.07, "cells": 128, "mean_from_the_stack_with_no_layer": -0.242}, "r2SCAN": {"vacuum_step_hafnia_less_silica_eV": -0.596, "slab_gap_eV": 4.217, "highest_filled_state_shares": {"O": 0.95, "Si": 0.0, "Hf": 0.03, "Nd": 0.01, "In": 0.01}, "lowest_empty_state_shares": {"O": 0.4, "Si": 0.0, "Hf": 0.59, "Nd": 0.0, "In": 0.01}, "threshold_shift_V": -1.259, "largest_force_left_eV_per_angstrom": 0.126, "dopants": {"In": {"effective_coordination_number": 5.72, "oxygen_bond_angstrom": 2.172, "share_of_its_oxygens_on_Si": 0.27, "share_of_its_oxygens_on_Hf": 0.91}, "Nd": {"effective_coordination_number": 5.56, "oxygen_bond_angstrom": 2.394, "share_of_its_oxygens_on_Si": 0.58, "share_of_its_oxygens_on_Hf": 0.46}}, "Si_O_Si_bridges": 39, "oxygens_on_one_Si": 17, "O_O_bonds": 0}, "structure_from_the_learned_potentials": {"cell_angstrom": [10.5, 10.5, 29.0], "elements": "O O O O O O O O O O Si O O Si O Si O Si Si Si O O Si O Si Si O O O O O O O O O Si Si Si Si O O O O Si Si Si Si O O O O O O Si O Si Si Si O Si Si O O O Si O O O O O O O Hf O O Hf O O O Hf Hf O Hf O Hf Hf Hf Hf O Hf O O Hf O O O Hf Hf Hf O O O O O O O O O O O O Hf Hf O Hf Hf O O O Hf O O Hf O O O O O Hf O O O O O O Hf O O Hf O O O O Hf O Nd O In O O O O O Nd Nd Nd O O O Nd Nd O O In", "tags": "00000010100110011001011100111000000101111111001101010010101110101011111111121122221111221121212211222221111222121122121111112121212212212211222211111111111111111111", "positions_angstrom": [[5.554, 1.892, 6.033], [6.562, 4.452, 5.524], [10.26, 9.547, 7.47], [0.335, 1.472, 8.589], [4.855, 10.169, 7.397], [3.696, 0.195, 5.056], [7.534, 4.246, 12.088], [0.95, 10.071, 5.143], [10.131, 7.485, 13.618], [6.982, 8.707, 7.498], [5.445, 3.518, 6.327], [1.241, 6.18, 15.304], [4.868, 1.498, 11.288], [2.313, 3.588, 5.96], [0.058, 5.784, 7.736], [3.426, 7.593, 9.338], [1.46, 1.48, 14.366], [0.138, 5.9, 6.121], [1.889, 1.726, 8.192], [4.709, 8.053, 15.149], [4.656, 7.613, 8.302], [2.047, 7.21, 8.596], [0.377, 6.092, 13.904], [8.03, 3.828, 9.493], [2.177, 0.62, 5.516], [10.296, 10.442, 8.798], [4.047, 3.861, 10.38], [2.508, 10.192, 12.015], [9.994, 4.09, 11.331], [8.821, 9.131, 5.439], [3.919, 3.954, 5.869], [5.776, 3.847, 7.917], [0.394, 7.495, 5.771], [2.238, 0.575, 7.125], [6.264, 9.827, 5.257], [7.668, 9.37, 10.407], [7.304, 8.705, 5.885], [3.629, 2.398, 10.918], [0.915, 6.142, 9.035], [1.231, 5.605, 12.579], [8.843, 10.158, 9.522], [3.732, 6.558, 10.515], [3.38, 9.156, 9.824], [2.74, 2.216, 13.721], [7.601, 5.665, 5.967], [6.919, 4.729, 8.721], [8.305, 0.9, 12.554], [3.447, 8.752, 14.393], [7.612, 5.646, 7.589], [2.502, 2.477, 12.072], [9.173, 5.46, 5.52], [7.405, 10.244, 11.809], [2.057, 3.175, 7.508], [10.387, 9.056, 5.927], [0.895, 9.875, 9.856], [5.102, 0.3, 5.913], [4.755, 5.299, 10.801], [5.566, 8.991, 8.263], [1.537, 4.84, 9.852], [2.328, 10.212, 10.458], [8.488, 3.525, 11.046], [7.103, 7.134, 5.43], [5.183, 5.378, 12.32], [1.957, 2.213, 5.094], [0.588, 5.228, 11.152], [1.336, 4.87, 5.61], [6.151, 9.488, 9.705], [6.046, 5.534, 9.819], [9.822, 4.898, 14.325], [0.024, 6.579, 10.342], [2.722, 1.382, 9.671], [7.878, 7.886, 10.922], [1.336, 3.298, 18.389], [8.259, 6.318, 16.355], [9.986, 4.386, 18.363], [1.324, 7.317, 22.411], [6.591, 1.834, 18.25], [8.345, 1.474, 20.16], [8.323, 5.951, 23.887], [10.074, 4.652, 23.516], [4.826, 2.068, 22.414], [4.826, 5.948, 23.883], [10.058, 5.768, 19.862], [9.81, 9.316, 18.975], [8.333, 3.039, 18.481], [9.954, 5.233, 16.47], [6.572, 9.901, 23.513], [6.576, 4.655, 23.514], [10.153, 1.834, 18.249], [6.416, 0.589, 19.788], [6.572, 8.428, 22.121], [1.384, 4.604, 19.986], [1.323, 2.066, 22.415], [1.228, 7.14, 20.246], [1.322, 8.757, 23.936], [8.322, 0.699, 23.891], [4.944, 8.35, 18.492], [10.254, 0.556, 19.77], [10.072, 9.902, 23.514], [3.075, 3.178, 22.13], [10.074, 3.178, 22.128], [8.321, 8.758, 23.933], [4.827, 3.508, 23.94], [8.332, 6.968, 20.133], [6.297, 6.851, 18.083], [4.858, 7.15, 20.271], [3.044, 2.109, 18.255], [4.82, 0.699, 23.886], [10.074, 8.428, 22.124], [3.074, 8.429, 22.124], [4.858, 1.898, 20.324], [8.323, 7.316, 22.409], [3.036, 5.875, 19.718], [3.045, 7.532, 18.344], [4.823, 7.317, 22.409], [3.075, 4.652, 23.516], [1.299, 1.918, 20.295], [1.324, 5.947, 23.884], [4.516, 10.044, 19.465], [6.3, 5.487, 16.371], [4.523, 6.483, 15.673], [6.824, 9.366, 18.932], [1.149, 8.399, 18.27], [10.352, 6.785, 17.984], [8.324, 3.509, 23.941], [0.978, 3.696, 16.392], [10.071, 5.899, 21.928], [2.806, 4.804, 17.946], [8.324, 2.066, 22.416], [4.758, 4.671, 19.773], [1.323, 3.506, 23.944], [3.066, 0.65, 21.929], [5.951, 8.158, 14.063], [3.074, 5.901, 21.93], [10.069, 0.65, 21.931], [3.079, 0.868, 19.837], [4.823, 8.756, 23.937], [6.571, 0.65, 21.93], [6.616, 5.651, 19.801], [4.959, 3.914, 16.267], [1.321, 0.698, 23.888], [6.575, 5.9, 21.926], [6.576, 3.179, 22.127], [3.072, 9.904, 23.514], [8.659, 1.943, 11.332], [1.105, 9.454, 14.228], [0.784, 9.086, 16.478], [4.878, 3.208, 18.245], [6.81, 5.113, 14.539], [8.268, 4.362, 20.103], [7.409, 1.664, 13.669], [3.11, 3.721, 14.188], [8.697, 3.482, 16.447], [7.481, 6.577, 12.828], [8.314, 8.259, 17.632], [4.888, 10.098, 12.746], [1.654, 10.047, 19.356], [4.113, 1.357, 13.94], [6.799, 4.417, 18.096], [9.844, 2.485, 14.722], [5.715, 3.385, 13.631], [9.636, 0.402, 13.329], [5.115, 8.833, 16.54], [2.934, 4.902, 15.848]]}, "structure_after_r2SCAN": {"cell_angstrom": [10.5, 10.5, 29.0], "elements": "O O O O O O O O O O Si O O Si O Si O Si Si Si O O Si O Si Si O O O O O O O O O Si Si Si Si O O O O Si Si Si Si O O O O O O Si O Si Si Si O Si Si O O O Si O O O O O O O Hf O O Hf O O O Hf Hf O Hf O Hf Hf Hf Hf O Hf O O Hf O O O Hf Hf Hf O O O O O O O O O O O O Hf Hf O Hf Hf O O O Hf O O Hf O O O O O Hf O O O O O O Hf O O Hf O O O O Hf O Nd O In O O O O O Nd Nd Nd O O O Nd Nd O O In", "tags": "00000010100110011001011100111000000101111111001101010010101110101011111111121122221111221121212211222221111222121122121111112121212212212211222211111111111111111111", "positions_angstrom": [[5.554, 1.892, 6.033], [6.562, 4.452, 5.524], [10.26, 9.547, 7.47], [0.335, 1.472, 8.589], [4.855, 10.169, 7.397], [3.696, 0.195, 5.056], [7.593, 4.282, 12.229], [0.95, 10.071, 5.143], [10.639, 8.187, 13.202], [6.982, 8.707, 7.498], [5.445, 3.518, 6.327], [1.181, 6.671, 15.116], [4.897, 1.672, 11.13], [2.313, 3.588, 5.96], [0.058, 5.784, 7.736], [3.4, 7.635, 9.32], [1.335, 2.019, 14.112], [0.138, 5.9, 6.121], [1.889, 1.726, 8.192], [4.666, 8.445, 14.932], [4.656, 7.613, 8.302], [1.999, 7.241, 8.622], [0.445, 6.696, 13.643], [8.042, 3.903, 9.556], [2.177, 0.62, 5.516], [10.296, 10.442, 8.798], [4.034, 3.953, 10.111], [2.578, 10.479, 11.948], [10.019, 4.04, 11.464], [8.821, 9.131, 5.439], [3.919, 3.954, 5.869], [5.776, 3.847, 7.917], [0.394, 7.495, 5.771], [2.238, 0.575, 7.125], [6.264, 9.827, 5.257], [7.68, 9.402, 10.382], [7.304, 8.705, 5.885], [3.645, 2.53, 10.759], [0.876, 6.151, 9.047], [1.233, 5.777, 12.508], [8.843, 10.211, 9.504], [3.712, 6.599, 10.49], [3.381, 9.19, 9.81], [2.696, 2.638, 13.534], [7.601, 5.665, 5.967], [6.919, 4.729, 8.721], [8.083, 1.024, 12.615], [3.445, 9.236, 14.241], [7.612, 5.646, 7.589], [2.517, 2.776, 11.878], [9.173, 5.46, 5.52], [7.471, 10.214, 11.823], [2.057, 3.175, 7.508], [10.387, 9.056, 5.927], [0.923, 9.903, 9.849], [5.102, 0.3, 5.913], [4.716, 5.326, 10.681], [5.566, 8.991, 8.263], [1.499, 4.848, 9.858], [2.363, 10.288, 10.419], [8.462, 3.572, 11.106], [7.103, 7.134, 5.43], [5.154, 5.342, 12.203], [1.957, 2.213, 5.094], [0.556, 5.237, 11.157], [1.336, 4.87, 5.61], [6.154, 9.538, 9.689], [6.064, 5.595, 9.789], [9.629, 5.747, 14.013], [-0.093, 6.521, 10.314], [2.748, 1.422, 9.61], [7.893, 7.897, 10.794], [1.215, 3.88, 18.127], [8.136, 6.891, 16.134], [9.899, 4.989, 18.056], [1.222, 7.974, 22.123], [6.526, 2.39, 17.933], [8.245, 2.105, 19.872], [8.222, 6.608, 23.599], [9.973, 5.309, 23.228], [4.725, 2.725, 22.126], [4.725, 6.605, 23.595], [9.975, 6.352, 19.581], [9.716, 9.951, 18.665], [8.272, 3.607, 18.168], [9.856, 5.861, 16.177], [6.471, 10.558, 23.225], [6.475, 5.312, 23.226], [10.069, 2.424, 17.978], [6.325, 1.192, 19.495], [6.471, 9.085, 21.833], [1.268, 5.209, 19.729], [1.222, 2.723, 22.127], [1.128, 7.752, 19.974], [1.221, 9.414, 23.648], [8.22, 1.356, 23.602], [4.863, 8.94, 18.23], [10.154, 1.161, 19.502], [9.97, 10.559, 23.226], [2.973, 3.834, 21.841], [9.973, 3.835, 21.84], [8.219, 9.414, 23.645], [4.726, 4.165, 23.652], [8.236, 7.587, 19.823], [6.208, 7.396, 17.884], [4.751, 7.782, 20.001], [2.913, 2.687, 17.961], [4.719, 1.356, 23.598], [9.973, 9.085, 21.836], [2.972, 9.086, 21.836], [4.759, 2.524, 20.027], [8.222, 7.973, 22.12], [2.927, 6.49, 19.433], [2.962, 8.139, 18.091], [4.722, 7.973, 22.121], [2.974, 5.309, 23.228], [1.196, 2.557, 20.002], [1.223, 6.604, 23.596], [4.412, 10.704, 19.062], [6.2, 6.01, 16.179], [4.393, 6.921, 15.501], [6.715, 9.938, 18.728], [1.06, 9.009, 18.037], [10.251, 7.393, 17.716], [8.223, 4.166, 23.652], [0.862, 4.22, 16.053], [9.97, 6.556, 21.64], [2.646, 5.391, 17.686], [8.223, 2.722, 22.127], [4.649, 5.29, 19.486], [1.222, 4.163, 23.655], [2.965, 1.307, 21.641], [5.85, 8.363, 13.782], [2.972, 6.558, 21.641], [9.968, 1.307, 21.642], [2.964, 1.464, 19.552], [4.722, 9.413, 23.649], [6.47, 1.307, 21.641], [6.528, 6.216, 19.557], [4.858, 4.381, 16.067], [1.219, 1.354, 23.6], [6.474, 6.557, 21.638], [6.475, 3.836, 21.838], [2.971, 10.56, 23.226], [8.496, 1.988, 11.349], [1.19, 10.044, 14.065], [0.854, 9.684, 16.257], [4.776, 3.736, 18.04], [6.735, 5.421, 14.447], [8.213, 4.968, 19.82], [6.795, 1.556, 13.449], [3.118, 4.133, 13.968], [8.654, 4.025, 16.123], [7.216, 6.655, 12.621], [8.192, 8.726, 17.541], [4.99, 10.514, 12.75], [1.538, 10.637, 19.177], [3.991, 1.735, 13.873], [6.709, 4.955, 17.86], [9.878, 3.203, 14.352], [5.613, 3.606, 13.745], [9.367, 0.911, 13.586], [5.202, 9.261, 16.254], [2.838, 5.354, 15.598]]}, "notes_on_the_results": {"known_limit": "Where our DFT code holds a lanthanide's 4f shell in the core, it uses pslibrary's PAW files with an added f projector. That projector was set by agreement with VASP, so a repeat in VASP isn't wholly independent. "}, "run_times": ["melt and quench of 2 cells with the learned potential PET-MAD, 64 runs (164 atoms): 2,383 to 6,488 s each on 4 vCPUs (AMD EPYC, Intel Xeon).", "r²SCAN relaxation in our DFT code, 128 runs (164 atoms): 178 to 1,226 s each on 16 vCPUs (AMD EPYC, Intel Xeon).", "HSE06 single point in our DFT code, 4 runs (164 atoms): 500 to 1,017 s each on 16 vCPUs (AMD EPYC, Intel Xeon)."]}